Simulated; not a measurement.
{"series": "Se on N in cubic BN", "what_changes": "the dopant's concentration, and with it the shape of its ordered array", "about": "These values are gathered from the members' own records, and the series may have further members that aren't given here. A pair of members is compared in the methods that have both. The methods disagree on it if two put it in opposite orders, each by more than any stated margin, and it's otherwise too close to tell if one is within that margin. Signs are counted likewise. A percentage is null where the mean size is within the margin. Agreement between methods doesn't show that they're right.", "quantities": [{"quantity": "free electrons for each dopant, with holes negative", "methods_and_checks": ["Plane-wave PAW calculations in VASP 6.6.1 (our patched build) of ordered supercells with the undoped lattice, on r²SCAN's structures (with rVV10 in a layered host), with no spin–orbit coupling. Our own script unfolds their bands onto the host's."], "members": [{"member": "1.56% of the N sites (1.3×10²¹ cm⁻³)", "HSE06": 1.0, "r²SCAN": 1.0, "TASK": 1.0, "LAK": 1.0}, {"member": "3.12% of the N sites (2.7×10²¹ cm⁻³)", "note": "In HSE06, r²SCAN, TASK and LAK its effect on the Fermi level is uncertain.", "HSE06": 1.0, "r²SCAN": 1.0, "TASK": 1.0, "LAK": 1.0}, {"member": "6.25% of the N sites (5.3×10²¹ cm⁻³)", "note": "In HSE06, r²SCAN, TASK and LAK its effect on the Fermi level is uncertain.", "HSE06": 1.0, "r²SCAN": 1.0, "TASK": 1.0, "LAK": 1.0}], "agreement": {"margin": 0.15, "all methods": {"on_each_member's_sign": {"agree": 3, "disagree": 0}, "on_each_pair's_order": {"agree": 0, "disagree": 0, "too_close_to_tell": 3}}, "r²SCAN against HSE06": {"on_each_member's_sign": {"agree": 3, "disagree": 0}, "on_each_pair's_order": {"agree": 0, "disagree": 0, "too_close_to_tell": 3}, "mean_difference": 0.0, "mean_absolute_difference_as_percent_of_the_mean_size": 0.0, "mean_absolute_difference_in_changes_between_members_as_percent_of_their_mean_size": null}, "TASK against HSE06": {"on_each_member's_sign": {"agree": 3, "disagree": 0}, "on_each_pair's_order": {"agree": 0, "disagree": 0, "too_close_to_tell": 3}, "mean_difference": 0.0, "mean_absolute_difference_as_percent_of_the_mean_size": 0.0, "mean_absolute_difference_in_changes_between_members_as_percent_of_their_mean_size": null}, "LAK against HSE06": {"on_each_member's_sign": {"agree": 3, "disagree": 0}, "on_each_pair's_order": {"agree": 0, "disagree": 0, "too_close_to_tell": 3}, "mean_difference": 0.0, "mean_absolute_difference_as_percent_of_the_mean_size": 0.0, "mean_absolute_difference_in_changes_between_members_as_percent_of_their_mean_size": null}}}, {"quantity": "the change in the gap between the host's band edges, at the undoped lattice, in eV", "methods_and_checks": ["Plane-wave PAW calculations in VASP 6.6.1 (our patched build) of ordered supercells with the undoped lattice, on r²SCAN's structures (with rVV10 in a layered host), with no spin–orbit coupling. Our own script unfolds their bands onto the host's. None of these functionals has the carriers' dynamical screening, which narrows a real doped crystal's gap, and only the hybrid has part of their exchange. The gap's narrowing by carriers missed our check: for Si in β-Ga₂O₃ and Zn in GaAs, HSE06 gave only about 12% of that inferred from measurements, and the meta-GGAs about 5%. For 11 isovalent dopants in tetrahedral hosts and In₂O₃, HSE06's change of gap, with the lattice free, always had the measured sign, and a median error of 0.02 eV, or 18% (15 to 34% in the meta-GGAs). It missed our check on the differences between one host's dopants. The array's shape matters. For 147 dopants in two shapes of cell, scaled to one concentration, r²SCAN's change of gap differed by a median of 0.012 eV (28% of it), and for one in ten by over 0.04 eV, or more than its own size. The edges are the host's own, at Γ and at X, and each is the mean of any states that the dopant splits, at one k-point of the cell. Its own states, a split-off one or another valley may lie further into the gap."], "members": [{"member": "1.56% of the N sites (1.3×10²¹ cm⁻³)", "HSE06": -0.269, "r²SCAN": -0.204, "TASK": -0.243, "LAK": -0.233}, {"member": "3.12% of the N sites (2.7×10²¹ cm⁻³)", "note": "In HSE06, r²SCAN, TASK and LAK its effect on the Fermi level is uncertain.", "HSE06": -0.492, "r²SCAN": -0.377, "TASK": -0.444, "LAK": -0.432}, {"member": "6.25% of the N sites (5.3×10²¹ cm⁻³)", "note": "In HSE06, r²SCAN, TASK and LAK its effect on the Fermi level is uncertain.", "HSE06": -0.883, "r²SCAN": -0.703, "TASK": -0.829, "LAK": -0.809}], "agreement": {"margin": 0.01, "all methods": {"on_each_member's_sign": {"agree": 3, "disagree": 0}, "on_each_pair's_order": {"agree": 3, "disagree": 0}}, "r²SCAN against HSE06": {"on_each_member's_sign": {"agree": 3, "disagree": 0}, "on_each_pair's_order": {"agree": 3, "disagree": 0}, "mean_difference": 0.12, "mean_absolute_difference_as_percent_of_the_mean_size": 21.9, "mean_absolute_difference_in_changes_between_members_as_percent_of_their_mean_size": 18.7}, "TASK against HSE06": {"on_each_member's_sign": {"agree": 3, "disagree": 0}, "on_each_pair's_order": {"agree": 3, "disagree": 0}, "mean_difference": 0.0427, "mean_absolute_difference_as_percent_of_the_mean_size": 7.8, "mean_absolute_difference_in_changes_between_members_as_percent_of_their_mean_size": 4.6}, "LAK against HSE06": {"on_each_member's_sign": {"agree": 3, "disagree": 0}, "on_each_pair's_order": {"agree": 3, "disagree": 0}, "mean_difference": 0.0567, "mean_absolute_difference_as_percent_of_the_mean_size": 10.3, "mean_absolute_difference_in_changes_between_members_as_percent_of_their_mean_size": 6.2}}}, {"quantity": "the change in the gap once the lattice is free, in eV", "methods_and_checks": ["Plane-wave PAW calculations in VASP 6.6.1 (our patched build) of ordered supercells with the undoped lattice, on r²SCAN's structures (with rVV10 in a layered host), with no spin–orbit coupling. Our own script unfolds their bands onto the host's. None of these functionals has the carriers' dynamical screening, which narrows a real doped crystal's gap, and only the hybrid has part of their exchange. The gap's narrowing by carriers missed our check: for Si in β-Ga₂O₃ and Zn in GaAs, HSE06 gave only about 12% of that inferred from measurements, and the meta-GGAs about 5%. For 11 isovalent dopants in tetrahedral hosts and In₂O₃, HSE06's change of gap, with the lattice free, always had the measured sign, and a median error of 0.02 eV, or 18% (15 to 34% in the meta-GGAs). It missed our check on the differences between one host's dopants. The array's shape matters. For 147 dopants in two shapes of cell, scaled to one concentration, r²SCAN's change of gap differed by a median of 0.012 eV (28% of it), and for one in ten by over 0.04 eV, or more than its own size. The edges are the host's own, at Γ and at X, and each is the mean of any states that the dopant splits, at one k-point of the cell. Its own states, a split-off one or another valley may lie further into the gap. To that is added the undoped host's change of gap, in r²SCAN, under the strain that would free the doped cell."], "members": [{"member": "1.56% of the N sites (1.3×10²¹ cm⁻³)", "HSE06": -0.293, "r²SCAN": -0.228, "TASK": -0.266, "LAK": -0.256}, {"member": "3.12% of the N sites (2.7×10²¹ cm⁻³)", "note": "In HSE06, r²SCAN, TASK and LAK its effect on the Fermi level is uncertain.", "HSE06": -0.539, "r²SCAN": -0.425, "TASK": -0.492, "LAK": -0.48}, {"member": "6.25% of the N sites (5.3×10²¹ cm⁻³)", "note": "In HSE06, r²SCAN, TASK and LAK its effect on the Fermi level is uncertain.", "HSE06": -0.979, "r²SCAN": -0.8, "TASK": -0.926, "LAK": -0.906}], "agreement": {"margin": 0.01, "all methods": {"on_each_member's_sign": {"agree": 3, "disagree": 0}, "on_each_pair's_order": {"agree": 3, "disagree": 0}}, "r²SCAN against HSE06": {"on_each_member's_sign": {"agree": 3, "disagree": 0}, "on_each_pair's_order": {"agree": 3, "disagree": 0}, "mean_difference": 0.119, "mean_absolute_difference_as_percent_of_the_mean_size": 19.8, "mean_absolute_difference_in_changes_between_members_as_percent_of_their_mean_size": 16.6}, "TASK against HSE06": {"on_each_member's_sign": {"agree": 3, "disagree": 0}, "on_each_pair's_order": {"agree": 3, "disagree": 0}, "mean_difference": 0.0423, "mean_absolute_difference_as_percent_of_the_mean_size": 7.0, "mean_absolute_difference_in_changes_between_members_as_percent_of_their_mean_size": 3.8}, "LAK against HSE06": {"on_each_member's_sign": {"agree": 3, "disagree": 0}, "on_each_pair's_order": {"agree": 3, "disagree": 0}, "mean_difference": 0.0563, "mean_absolute_difference_as_percent_of_the_mean_size": 9.3, "mean_absolute_difference_in_changes_between_members_as_percent_of_their_mean_size": 5.2}}}, {"quantity": "the Fermi level's depth into the conduction band, in eV", "methods_and_checks": ["Plane-wave PAW calculations in VASP 6.6.1 (our patched build) of ordered supercells with the undoped lattice, on r²SCAN's structures (with rVV10 in a layered host), with no spin–orbit coupling. Our own script unfolds their bands onto the host's. The rise of the absorption edge, or of the Fermi level over the valence edge, missed our check: for 10 donors in oxides and GaN, HSE06's was always above the measured one, by a median of 0.24 eV, or 82%, and the meta-GGAs' by 0.23 to 0.29 eV. It had the right order in 39 of the 41 pairs of one lab's samples that differ by over 0.05 eV. Between two shapes of cell, for 120 donors and acceptors in r²SCAN, the dopant's effect on the Fermi level differed by a median of 0.006 eV (2% of its depth), and for one in ten by over 0.04 eV (9%). Its effect on the mass differed by under 4% of the mass for nine in ten."], "members": [{"member": "1.56% of the N sites (1.3×10²¹ cm⁻³)", "HSE06": 0.468, "TASK": 0.468, "LAK": 0.422}, {"member": "3.12% of the N sites (2.7×10²¹ cm⁻³)", "note": "In HSE06, r²SCAN, TASK and LAK its effect on the Fermi level is uncertain.", "HSE06": 0.686, "TASK": 0.68, "LAK": 0.611}, {"member": "6.25% of the N sites (5.3×10²¹ cm⁻³)", "note": "In HSE06, r²SCAN, TASK and LAK its effect on the Fermi level is uncertain.", "HSE06": 1.054, "TASK": 1.036, "LAK": 0.931}]}, {"quantity": "the electrons' optical mass, in free electron masses", "methods_and_checks": ["Plane-wave PAW calculations in VASP 6.6.1 (our patched build) of ordered supercells with the undoped lattice, on r²SCAN's structures (with rVV10 in a layered host), with no spin–orbit coupling. Our own script unfolds their bands onto the host's. The masses missed our check against measured plasma energies: for 10 pairs of host and dopant, HSE06's median error was 32%, and the meta-GGAs' 19 to 34%. In HSE06, Mo in In₂O₃ got no mass, and counts as a miss. P in Ge was within 1%, Sn in In₂O₃ about 10% too light, C in GaAs 45% too heavy, and Nb in SrTiO₃ 65% too light. Two labs' masses for Al in ZnO themselves differ by a factor of 1.8. Between two shapes of cell, for 120 donors and acceptors in r²SCAN, the dopant's effect on the Fermi level differed by a median of 0.006 eV (2% of its depth), and for one in ten by over 0.04 eV (9%). Its effect on the mass differed by under 4% of the mass for nine in ten."], "members": [{"member": "1.56% of the N sites (1.3×10²¹ cm⁻³)", "HSE06": 0.405, "r²SCAN": 0.422, "TASK": 0.401, "LAK": 0.432}, {"member": "3.12% of the N sites (2.7×10²¹ cm⁻³)", "note": "In HSE06, r²SCAN, TASK and LAK its effect on the Fermi level is uncertain.", "HSE06": 0.424, "r²SCAN": 0.449, "TASK": 0.425, "LAK": 0.457}, {"member": "6.25% of the N sites (5.3×10²¹ cm⁻³)", "note": "In HSE06, r²SCAN, TASK and LAK its effect on the Fermi level is uncertain.", "HSE06": 0.449, "r²SCAN": 0.485, "TASK": 0.457, "LAK": 0.487}], "agreement": {"margin": 0.04, "all methods": {"on_each_member's_sign": {"agree": 3, "disagree": 0}, "on_each_pair's_order": {"agree": 1, "disagree": 0, "too_close_to_tell": 2}}, "r²SCAN against HSE06": {"on_each_member's_sign": {"agree": 3, "disagree": 0}, "on_each_pair's_order": {"agree": 1, "disagree": 0, "too_close_to_tell": 2}, "mean_difference": 0.026, "mean_absolute_difference_as_percent_of_the_mean_size": 6.1, "mean_absolute_difference_in_changes_between_members_as_percent_of_their_mean_size": null}, "TASK against HSE06": {"on_each_member's_sign": {"agree": 3, "disagree": 0}, "on_each_pair's_order": {"agree": 1, "disagree": 0, "too_close_to_tell": 2}, "mean_difference": 0.00167, "mean_absolute_difference_as_percent_of_the_mean_size": 1.0, "mean_absolute_difference_in_changes_between_members_as_percent_of_their_mean_size": null}, "LAK against HSE06": {"on_each_member's_sign": {"agree": 3, "disagree": 0}, "on_each_pair's_order": {"agree": 1, "disagree": 0, "too_close_to_tell": 2}, "mean_difference": 0.0327, "mean_absolute_difference_as_percent_of_the_mean_size": 7.7, "mean_absolute_difference_in_changes_between_members_as_percent_of_their_mean_size": null}}}, {"quantity": "the electrons' optical mass over that of the undoped host's rigid bands with as many, less one, in %", "methods_and_checks": ["Plane-wave PAW calculations in VASP 6.6.1 (our patched build) of ordered supercells with the undoped lattice, on r²SCAN's structures (with rVV10 in a layered host), with no spin–orbit coupling. Our own script unfolds their bands onto the host's. Between two shapes of cell, for 120 donors and acceptors in r²SCAN, the dopant's effect on the Fermi level differed by a median of 0.006 eV (2% of its depth), and for one in ten by over 0.04 eV (9%). Its effect on the mass differed by under 4% of the mass for nine in ten."], "members": [{"member": "1.56% of the N sites (1.3×10²¹ cm⁻³)", "HSE06": 0.0, "r²SCAN": 1.0, "TASK": 1.0, "LAK": 2.0}, {"member": "3.12% of the N sites (2.7×10²¹ cm⁻³)", "note": "In HSE06, r²SCAN, TASK and LAK its effect on the Fermi level is uncertain.", "HSE06": -2.0, "r²SCAN": 2.0, "TASK": 1.0, "LAK": 2.0}, {"member": "6.25% of the N sites (5.3×10²¹ cm⁻³)", "note": "In HSE06, r²SCAN, TASK and LAK its effect on the Fermi level is uncertain.", "HSE06": -4.0, "r²SCAN": 1.0, "TASK": 0.0, "LAK": 0.0}], "agreement": {"margin": 8.0, "all methods": {"on_each_member's_sign": {"agree": 0, "disagree": 0, "too_close_to_tell": 3}, "on_each_pair's_order": {"agree": 0, "disagree": 0, "too_close_to_tell": 3}}, "r²SCAN against HSE06": {"on_each_member's_sign": {"agree": 0, "disagree": 0, "too_close_to_tell": 3}, "on_each_pair's_order": {"agree": 0, "disagree": 0, "too_close_to_tell": 3}, "mean_difference": 3.33, "mean_absolute_difference_as_percent_of_the_mean_size": null, "mean_absolute_difference_in_changes_between_members_as_percent_of_their_mean_size": null}, "TASK against HSE06": {"on_each_member's_sign": {"agree": 0, "disagree": 0, "too_close_to_tell": 3}, "on_each_pair's_order": {"agree": 0, "disagree": 0, "too_close_to_tell": 3}, "mean_difference": 2.67, "mean_absolute_difference_as_percent_of_the_mean_size": null, "mean_absolute_difference_in_changes_between_members_as_percent_of_their_mean_size": null}, "LAK against HSE06": {"on_each_member's_sign": {"agree": 0, "disagree": 0, "too_close_to_tell": 3}, "on_each_pair's_order": {"agree": 0, "disagree": 0, "too_close_to_tell": 3}, "mean_difference": 3.33, "mean_absolute_difference_as_percent_of_the_mean_size": null, "mean_absolute_difference_in_changes_between_members_as_percent_of_their_mean_size": null}}}, {"quantity": "the lattice's mean linear strain over the dopants' density, in Å³", "methods_and_checks": ["r²SCAN in VASP 6.6.1 (our patched build): the stress of an ordered supercell, relaxed at the undoped lattice, over the host's stiffness. Against measured lattices, for 17 dopants in Si, Ge, diamond, GaAs, GaSb and two oxides, the median error in the strain over the dopants' density was 0.25 Å³, or 9%, with every sign right, which passed our check. In those oxides, Nb's in SrTiO₃ was 1% too large, and Sn's in In₂O₃ 37% too small. It has no layered host."], "members": [{"member": "1.56% of the N sites (1.3×10²¹ cm⁻³)", "r²SCAN": 4.55}, {"member": "3.12% of the N sites (2.7×10²¹ cm⁻³)", "note": "In HSE06, r²SCAN, TASK and LAK its effect on the Fermi level is uncertain.", "r²SCAN": 4.56}, {"member": "6.25% of the N sites (5.3×10²¹ cm⁻³)", "note": "In HSE06, r²SCAN, TASK and LAK its effect on the Fermi level is uncertain.", "r²SCAN": 4.64}]}]}